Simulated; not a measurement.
{"formula": "Rb2ThF6", "space_group": "P-62m", "property": "point defect", "of": {"defect": "F vacancy", "site": ["F", "3g", 0.6657, 0, 0.5]}, "method": {"name": "DD-RSH-CAM supercell at one k-point, with the atoms held where r²SCAN left them after a search in PBEsol, and corrected for its size", "program": "VASP 6.6.1, with our DFT code for the band gap and the permittivities, and pydefect 0.10.1 for the correction", "known_error": "Seven anion vacancies' levels were 0.2 eV from measured ones on average."}, "notes": ["The remaining notes are on the crystal's structure and ground state.", "The gap of a halide in r²SCAN is typically 25 to 35% too narrow, by our tests."], "caution": "Some of these results are doubtful; see the notes after them.", "values": {"host_band_gap_eV": 12.66, "stable_charges": [1, 0, -1], "further_charges_may_be_stable": true, "transition_levels": [{"charges": "+1/0", "above_valence_band_eV": 9.95, "below_conduction_band_eV": 2.71}, {"charges": "0/-1", "above_valence_band_eV": 11.57, "below_conduction_band_eV": 1.1}]}, "structure": {"cell": {"a": 6.854, "c": 3.837}, "sites": [["Rb", "2c", "1/3", "2/3", 0], ["Th", "1b", 0, 0, 0.5], ["F", "3f", 0.2201, 0, 0], ["F", "3g", 0.6657, 0, 0.5]], "relaxed_in": "r²SCAN", "starting_structure": "a measured one from the Crystallography Open Database"}, "ground_state": {"method": "r²SCAN", "program": "our DFT code", "energy_above_hull_meV_per_atom": 0, "magnetic_order": "none"}, "notes_on_the_results": {"notes": ["Charges from +1 to −1 were calculated, in a supercell of 54 atoms whose images lie 10.3 Å apart. There, at one mean-value k-point, away from Γ, VASP relaxed seven defect structures with PBEsol, and then, with r²SCAN, the best at each charge that the defect held. A relaxation stops, often at its first step in the second functional, once it is predicted to gain under 4 meV more in the first or 8 meV in the second, and that gain is counted. One that runs out of steps may have up to 50 meV left. The size correction (after Kumagai and Oba) uses a static permittivity of 5.9 to 11.5 by axis. Of two sites it is on the one that is lowest at a charge of +1, by 0.04 eV in PBEsol. Its other charges were started only there, and on another site its levels may differ.", "VASP then ran DD-RSH-CAM on three of the defect's structures and on the perfect cell, with the atoms held. Those are the states that were stable in r²SCAN or might become so, and the hybrid hasn't tested any other charge. The valence-band top is the perfect cell's highest level, moved by r²SCAN's step from its k-point to the true top, and the gap of 12.7 eV is DD-RSH-CAM's by our DFT code. These values leave out spin–orbit coupling, which narrows the ground state's gap by 0.04 eV. DD-RSH-CAM's share of exact exchange falls from 100% at short range to 44% at long range, which is the inverse of the crystal's electronic permittivity, and is half way between at 0.3 Å. Where a band edge is made of f levels, DD-RSH-CAM's gap can be far too wide. In our tests of CeO₂ and ThO₂, whose f shells are empty, it is 5.0 and 7.3 eV, where HSE06 gives 3.6 and 6.1.", "As the Fermi level rises through the gap, the defect's charge seems to go from +1 to 0, then −1. (+1/0) lies 9.95 eV above the valence-band top and 2.71 eV below the conduction-band bottom. (0/−1) lies 11.57 eV above the valence-band top and 1.10 eV below the conduction-band bottom.", "Counting from the valence-band top, the study from r²SCAN's energies, in HSE06's gap of 8.7 eV, has (+1/0) at 7.14 eV; (0/−1) at 8.47 eV. That puts (+1/0) 1.59 eV and (0/−1) 0.26 eV below HSE06's conduction-band bottom.", "At a charge of +1, its nearest Th (at first 2.29 Å away) moves about 0.3 Å outwards, and its 4 nearest F (at first 2.78 Å away) move about 0.2 Å inwards. At a charge of 0, with one unpaired electron and 57% of the atoms' spin on one Th, its nearest Th (at first 2.29 Å away) moves about 0.05 Å outwards, and its 4 nearest F (at first 2.78 Å away) move by under 0.05 Å on average. At a charge of −1, its nearest Th (at first 2.29 Å away) moves about 0.05 Å outwards, and its 4 nearest F (at first 2.78 Å away) move about 0.05 Å outwards.", "Much of the conduction-band bottom lies on Th, whose 5f levels r²SCAN misplaces, so the defect's levels are less sure than usual.", "The study in r²SCAN has these doubts, which the hybrid hasn't tested. A separate search, for the crystal's doping limits, found this defect lower, with a formation energy at the valence-band top of 9.18 eV at a charge of −1, though perhaps on another site. So a stable charge or a level may be missing or wrong here.", "In the study in r²SCAN, the last electron at a charge of −1 is bound hardly more deeply, if at all, than one that traps itself in the perfect crystal, which gains 1.18 eV with its self-interaction avoided. So it may belong or pass to the host, and that charge may not be stable."]}, "run_times": {"this_property": ["Our DFT code, r²SCAN DFPT permittivity and Born charges with their ground state (9 atoms, 96 k-points, further k-points of its own for the field's response): 16 s on 4 vCPUs (AMD EPYC).", "Our DFT code, RPA@r²SCAN dielectric matrix at one q-point with its ground state (9 atoms, 2×2×2 k-mesh, 651 empty bands, 150 eV screening cutoff): 16 s on 16 vCPUs (Intel Xeon).", "Our DFT code, DD-RSH-CAM single point (9 atoms, 45 k-points): 14 s on 16 vCPUs (Intel Xeon).", "Our DFT code, DD-RSH-CAM's screened stand-in single point with band energies (9 atoms, 45 k-points, bands at 3 k-points): 50 s on 16 vCPUs (Intel Xeon).", "Our DFT code, r²SCAN single point (9 atoms, 96 k-points): 7 s on 4 vCPUs (AMD EPYC).", "Our DFT code, HSE06 single point with band energies (9 atoms, 45 k-points, bands at 3 k-points): 20 s on 16 vCPUs (AMD EPYC).", "Our DFT code, r²SCAN single point with band energies (9 atoms, 200 k-points, bands at 4 k-points): 10 s on 4 vCPUs (AMD EPYC).", "Our DFT code, r²SCAN DFPT Γ-point phonons, permittivity and Born charges with their ground state (9 atoms, 96 k-points, further k-points of its own for the field's response): 19 s on 16 vCPUs (AMD EPYC).", "pydefect, finite-size charge corrections, 8 runs: 2 to 3 s each on 4 vCPUs (AMD EPYC), summing to 18 s.", "Its runs, timed or not, include those on the perfect crystal, and the semilocal search for the defect's structures."]}}